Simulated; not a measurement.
{"formula": "CsAgTcCl6", "space_group": "P-31c", "property": "effective masses", "method": {"name": "r²SCAN+rVV10 without spin–orbit coupling or phonons, as the bare bands' conductivity masses, averaged over each edge's carriers at 300 K", "program": "The DFT code and BoltzTraP2 26.3.1"}, "notes": ["A carrier's mass is the harmonic mean over directions.", "The distance to the next band is the least at one k-point, among the states within 0.1 eV of the edge.", "The masses are averaged over magnetic domains.", "The moments are held in their order, which a real crystal may have lost at 300 K. Another order, even of nearly the same energy, can halve or double a heavy mass.", "Values are capped at 50 mₑ. A heavier mass is only rough, and the interpolation's noise can make it far too light.", "The remaining notes are on the crystal's structure and ground state.", "Without a U, the gap in r²SCAN+rVV10 of a compound with moments on an open d shell can be several times too narrow.", "r²SCAN+rVV10 can choose the wrong magnetic order, or give one to a crystal that really has none."], "caution": "Some of these results are doubtful; see the notes after them.", "values": {"electron_mass_mₑ": 11, "electron_masses_by_direction_mₑ": {"in the ab plane": 7.5, "along c": "over 50"}, "electron_density_of_states_mass_mₑ": 11, "effective_density_of_conduction_states_at_300_K_per_cm3": 9.1e+20, "distance_to_the_next_conduction_band_of_its_spin_eV": 0.0, "hole_mass_mₑ": "over 50", "hole_masses_by_direction_mₑ": {"in the ab plane": "over 50", "along c": "over 50"}, "hole_density_of_states_mass_mₑ": 23, "effective_density_of_valence_states_at_300_K_per_cm3": 2.8e+21, "distance_to_the_next_valence_band_of_its_spin_eV": 0.0}, "structure": {"cell": {"a": 6.713, "c": 14.93}, "sites": [["Cs", "2b", 0, 0, 0], ["Ag", "2c", "1/3", "2/3", 0.25], ["Tc", "2d", "2/3", "1/3", 0.25], ["Cl", "12i", 0.0408, 0.3863, 0.658]], "relaxed_in": "r²SCAN+rVV10", "starting_structure": "a calculated one from the Alexandria database"}, "ground_state": {"method": "r²SCAN+rVV10", "program": "dft", "energy_above_hull_meV_per_atom": 78, "magnetic_order": "antiferromagnetic"}, "notes_on_the_results": {"notes": ["Electrons: 7.47 mₑ in the ab plane and 140 along c, with a harmonic mean of 10.9. Their density-of-states mass, with all bands and valleys, is 11.0 mₑ. At the edge's own wavevector, the next band of its spin lies 0.01 eV higher. Among the states within 0.1 eV of the edge, that vertical distance falls to zero.", "Holes: 54 mₑ in the ab plane and 220 along c, with a harmonic mean of 72. Their density-of-states mass, with all bands and valleys, is 23.4 mₑ. Two bands of one spin meet at the edge, to within 5 meV.", "The gap of these bands, 1.50 eV, is well under HSE06's, 2.62, so their edges may be other states than the real ones, or have other shapes.", "The magnetic cell is twice as large as the crystal's primitive cell. That folds the bands, so the next band can be the same one, brought from another wavevector.", "A check of the slopes at some points suggests that the interpolation makes the holes about 13% too heavy."], "on_the_method": {"known_error": "We have no test on magnets or on bands as narrow as its electrons' and holes', whose masses depend strongly on the functional, and whose real carriers often hop as small polarons."}}, "run_times": {"this_property": ["r²SCAN+rVV10 single point with band energies, 7 runs (36 atoms, 54 k-points, spin-polarised): from 21 s (bands at 2 k-points) to 4.9 min (bands at 160 k-points) on 16 vCPUs, summing to 18 min.", "BoltzTraP2, band interpolation and Boltzmann transport (36 atoms, 28 bands, 50 irreducible k-points): 3 s on 4 vCPUs (Intel Xeon).", "Together these used 4.8 vCPU-hours."]}}